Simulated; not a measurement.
{"formula": "C13H11NO3S", "space_group": "P-1", "property": "relaxed structure and formation energy", "method": {"name": "r²SCAN+rVV10", "program": "dft", "known_error": "On molecular and organic crystals with hydrogen in our tests, none with a Hubbard U, it put 14 formation energies 0.1 eV per atom below their measured enthalpies, and made volumes 5% too small, on average. Its competing phases and elements may have used any of our builds. Put on one zero, their energies agreed within 0.13 meV per atom in nine of ten, but about one magnetic run in fifty ended in another state."}, "notes": ["The hull is built from a list of measured and predicted phases of these elements, in the same method. Most of those were relaxed by a learned potential and then loosely by DFT, which in a few left the potential's cell as it was.", "The formation energy leaves out zero-point energy, which matters with so much hydrogen.", "The cohesive energy is relative to free atoms, and not to free molecules.", "An organic compound can lie far above the hull and still keep, since its bonds change only over high barriers.", "The groups are judged by their atoms' distances, and leave out bonds to metals.", "A label such as C1 counts that element's sites, in the structure's order.", "The formation energy is relative to graphite, H₂ molecules, O₂ molecules, N₂ molecules and orthorhombic S₈.", "Our list of phases has no other structure of this formula, so none was compared.", "In a crystal of molecules, the gap in r²SCAN+rVV10 was typically 35 to 45% narrower than by G₀W₀ in our tests."], "structure": {"cell": {"a": 7.625, "b": 8.898, "c": 9.178, "alpha": 67.5, "beta": 81.16, "gamma": 82.25}, "sites": [["C", "2i", 0.0096, 0.2524, 0.3873], ["C", "2i", 0.0122, 0.321, 0.2216], ["C", "2i", 0.1465, 0.2762, 0.1226], ["C", "2i", 0.1526, 0.136, 0.4461], ["C", "2i", 0.2106, 0.7716, 0.0483], ["C", "2i", 0.2743, 0.3796, 0.6719], ["C", "2i", 0.2862, 0.1613, 0.1837], ["C", "2i", 0.2882, 0.0915, 0.3458], ["C", "2i", 0.2992, 0.5451, 0.624], ["C", "2i", 0.39, 0.2617, 0.7657], ["C", "2i", 0.4407, 0.591, 0.6726], ["C", "2i", 0.4425, 0.5261, 0.2324], ["C", "2i", 0.4665, 0.6916, 0.187], ["H", "2i", 0.0959, 0.5912, 0.8285], ["H", "2i", 0.1421, 0.3302, -0.0048], ["H", "2i", 0.1232, 0.7008, 0.1511], ["H", "2i", 0.1399, 0.8859, 0.981], ["H", "2i", 0.1625, 0.345, 0.6352], ["H", "2i", 0.2569, 0.7027, 0.9712], ["H", "2i", 0.3332, 0.4873, 0.1966], ["H", "2i", 0.3901, 0.125, 0.1064], ["H", "2i", 0.3721, 0.1328, 0.8039], ["H", "2i", 0.3932, 0.0015, 0.3982], ["H", "2i", 0.4599, 0.7192, 0.6364], ["O", "2i", 0.0414, 0.0873, 0.7059], ["O", "2i", 0.2944, 0.9607, 0.6603], ["O", "2i", 0.3585, 0.8146, 0.0981], ["N", "2i", 0.1638, 0.0561, 0.614], ["S", "2i", 0.164, 0.6935, 0.4876]], "relaxed_in": "r²SCAN+rVV10", "before_relaxation": {"source": "a measured one from the Crystallography Open Database", "space_group": "P-1", "cell": {"a": 7.819, "b": 9.16, "c": 9.57, "alpha": 66.28, "beta": 80.49, "gamma": 81.03}, "sites": [["C", "2i", 0.0073, 0.2544, 0.3866], ["C", "2i", 0.0082, 0.3208, 0.2263], ["C", "2i", 0.14, 0.2769, 0.1318], ["C", "2i", 0.1497, 0.1428, 0.4425], ["C", "2i", 0.2225, 0.7704, 0.0499], ["C", "2i", 0.2761, 0.3843, 0.6768], ["C", "2i", 0.2774, 0.1654, 0.1912], ["C", "2i", 0.2818, 0.099, 0.3467], ["C", "2i", 0.299, 0.5453, 0.6254], ["C", "2i", 0.3892, 0.2693, 0.7702], ["C", "2i", 0.4363, 0.5892, 0.6687], ["C", "2i", 0.4491, 0.5257, 0.2369], ["C", "2i", 0.4725, 0.6854, 0.187], ["H", "2i", 0.0872, 0.5997, 0.8194], ["H", "2i", 0.1364, 0.3255, 0.0204], ["H", "2i", 0.1445, 0.7057, 0.1366], ["H", "2i", 0.1589, 0.873, 0.9927], ["H", "2i", 0.1789, 0.3519, 0.6467], ["H", "2i", 0.2649, 0.7129, 0.9819], ["H", "2i", 0.3524, 0.4932, 0.2062], ["H", "2i", 0.3701, 0.1346, 0.1229], ["H", "2i", 0.372, 0.1557, 0.8064], ["H", "2i", 0.3785, 0.0201, 0.3905], ["H", "2i", 0.4533, 0.7029, 0.6325], ["O", "2i", 0.0453, 0.0906, 0.6965], ["O", "2i", 0.2971, 0.9776, 0.6497], ["O", "2i", 0.3685, 0.8088, 0.0952], ["N", "2i", 0.1647, 0.065, 0.6069], ["S", "2i", 0.1643, 0.6921, 0.492]]}}, "values": {"formation_energy_eV_per_atom": -0.078, "energy_above_hull_meV_per_atom": 337, "cohesive_energy_eV_per_atom": 4.99, "band_gap_eV": 2.03, "gap_is_direct": false, "least_direct_gap_eV": 2.08, "density_g_per_cm3": 1.53, "volume_Å3_per_atom": 9.77, "magnetic_order": "none", "covalent_groups_of_non_metals_per_formula_unit": {"C13H11NO3S": 1}, "dimensions_of_bonding": 0, "is_polar": false, "nearest_neighbours_Å": {"C–H": 1.08, "O–N": 1.23, "C–O": 1.35, "C–C": 1.38, "C–S": 1.76}, "neighbours": {"C1 and C9": "2 C at 1.39 to 1.41 Å (116 to 120° apart) and 1 S at 1.76 to 1.77 Å", "C2, C3, C6, C7, C8, C10, C11 and C12": "1 H at 1.08 to 1.09 Å and 2 C at 1.38 to 1.40 Å (C–C–C 119 to 122°)", "C4": "2 C at 1.40 and 1.41 Å and 1 N at 1.44 Å", "C5": "3 H at 1.09 Å and 1 O at 1.43 Å", "C13": "1 O at 1.35 Å and 2 C at 1.40 Å", "H1, H2, H3, H4, H5, H6, H7, H8, H9, H10 and H11": "1 C at 1.08 to 1.09 Å", "O1 and O2": "1 N at 1.23 Å", "O3": "2 C at 1.35 and 1.43 Å (117° apart)", "N": "2 O at 1.23 Å (123° apart) and 1 C at 1.44 Å", "S": "2 C at 1.76 and 1.77 Å (103° apart)"}, "lowest_mixture_of_other_formulas": [{"formula": "C", "share_of_atoms": 0.44}, {"formula": "H2O", "space_group": "R-3", "share_of_atoms": 0.31, "formation_energy_eV_per_atom": -1.067, "structure_is_from": "the Materials Project"}, {"formula": "(NH4)2S", "space_group": "Fm-3m", "share_of_atoms": 0.142, "formation_energy_eV_per_atom": -0.377, "structure_is_from": "OQMD"}, {"formula": "(NH4)2S5", "space_group": "P2_1/c", "share_of_atoms": 0.065, "formation_energy_eV_per_atom": -0.3, "structure_is_from": "the Materials Project"}, {"formula": "CH4", "space_group": "I-43m", "share_of_atoms": 0.043, "formation_energy_eV_per_atom": -0.258, "structure_is_from": "the Materials Project"}], "energy_above_that_mixture_meV_per_atom": 337}, "measured": ["Measured at 298 K: a = 7.819 Å, b = 9.160 Å, c = 9.570 Å, α = 66.28°, β = 80.49° and γ = 81.03° (Howie and Wardell, Acta Crystallographica C, 1996; COD 2004923). The relaxed volume is 8.0% smaller. In the measured cell, the relaxed fractional coordinates put every atom but H within 0.15 Å of its measured place, and every H within 0.24 Å. A measured place of H is often rough, above all where it was found with X-rays, which hardly see H and put it too near the atom that it is bonded to."], "notes_on_the_results": {"notes": ["DFT reaches this structure both by itself and after a learned potential has taken the relaxation's first steps. No distortion of lower symmetry was looked for, except any that an order of spins or orbitals brings, so the crystal may be unstable against one.", "Its volume ends 8% smaller than in the measured structure from which it began. The calculation leaves out thermal and zero-point expansion.", "The strongest bonds, judged by their lengths, form separate C₁₃H₁₁O₃NS groups, and the shortest contact between those is H–H at 2.26 Å. Between atoms other than H it is C–O at 3.15 Å.", "No moments survive from a start with parallel spins.", "The band gap is indirect, from the zone-boundary point k = (0, 0, 0.5) to the zone-boundary point k = (0.5, 0, 0). The least direct gap lies at Γ. Here k is in the reciprocal axes of the conventional cell."]}, "run_times": {"relaxation_and_ground_state": ["The learned potential PET-MAD, first guess at the structure, which DFT may not use (58 atoms): 47 s on 4 vCPUs (AMD EPYC).", "r²SCAN+rVV10 single point, 2 runs (58 atoms, 18 k-points, spin-polarised): 7 s each on 16 vCPUs (AMD EPYC).", "r²SCAN+rVV10 relaxation, 4 runs (58 atoms): from 6 s (3×3×3 k-mesh, 2 steps) to 60 s (18 k-points, 15 steps) on 16 vCPUs, summing to 88 s.", "r²SCAN+rVV10 single point with band energies, 2 runs (58 atoms, 3×3×3 k-mesh): 22 s (bands at 78 k-points) and 35 s (bands at 66 k-points) on 16 vCPUs (Intel Xeon).", "Together these used 46 vCPU-minutes."]}}